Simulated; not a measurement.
{"formula": "ZrSeS", "space_group": "P3m1", "property": "an insulator's quasiparticle gap, as photoemission measures it", "method": {"name": "G₀W₀, starting from the crystal as relaxed in r²SCAN+rVV10", "program": "dft", "settings": {"start": "PBE"}, "as_run": ["G₀W₀ from PBE, by the DFT code, on the structure that r²SCAN+rVV10 relaxed in the DFT code, with the screening's full dependence on frequency and without spin–orbit coupling or phonons."], "by_quantity": ["band gap, least direct gap: G₀W₀ from PBE"], "in_general": "One step of many-body perturbation theory corrects a starting functional's band edges for screened exchange and correlation. Excitons, phonons and spin–orbit coupling, which usually lower absorption edges, are left out. Started from r²SCAN it averaged 0.1 eV above 24 simple solids' measured gaps, and started from HSE06 0.3, scattering by 0.2. From r²SCAN, shallow filled d levels left gaps too narrow, by 1.4 eV in CuCl and 0.5 in ZnO, probably partly because our basis is incomplete. The DFT code calculates the quasiparticle levels. Our own scripts extrapolate them in plane waves and k-points, interpolate the corrections onto the crystal's denser bands, and for heavy atoms may estimate spin–orbit coupling from its effect in r²SCAN.", "caveats": ["One step of GW depends on its start. From PBE it usually leaves gaps too narrow, most with shallow filled d levels, or where it more than doubles PBE's gap.", "Real crystals have S and Se mixed at random. This is an ordered model, with S on one side of each layer and Se on the other."]}, "notes": ["G₀W₀ from PBE, by the DFT code, on the structure that r²SCAN+rVV10 relaxed in the DFT code, with the screening's full dependence on frequency and without spin–orbit coupling or phonons."], "caution": "Some of these results are doubtful; see the notes after them.", "structure": {"cell": {"a": 3.731, "c": 6.029}, "sites": [["Zr", "1a", 0, 0, 0], ["Se", "1b", "1/3", "2/3", 0.2686], ["S", "1c", "2/3", "1/3", 0.7697]], "relaxed_in": "r²SCAN+rVV10", "starting_structure": "a calculated one from the Materials Project"}, "values": {"band_gap_by_G₀W₀_from_PBE_in_eV": 1.5, "least_direct_gap_by_G₀W₀_from_PBE_in_eV": 2.24, "excess_of_the_least_direct_gap_over_the_band_gap_by_G₀W₀_from_PBE_in_eV": 0.74}, "notes_on_the_results": {"notes": ["Band gap by G₀W₀: 1.50 eV, indirect, from Γ to L. The least direct gap is 2.24 eV, at Γ.", "In PBE, G₀W₀'s two edge states lie 0.62 eV apart. With bare exact exchange in place of PBE's exchange and correlation they would lie 6.9 eV apart, so screening takes back 5.4 eV. The quasiparticles' weights Z are 0.74 at the top and 0.74 at the bottom.", "Convergence: 240 k-points, with the screening and the empty bands cut off at 100 eV, give an unconverged 1.35 eV. Extrapolating the mesh, from 144 and 240 points, changes that by +0.04 eV. Extrapolating the basis, by runs with harder PAW files and cutoffs of up to 400 eV on a coarser mesh, and by a remainder that is fitted to higher cutoffs in small cells, changes it by +0.11 eV. An edge lies between the mesh's points, where the correction is interpolated. The numerical error is about ±0.07 eV, mostly from the basis.", "Spin–orbit coupling narrows r²SCAN's gap by 0.11 eV."], "on_the_method": {"caveats": ["An edge lies between the mesh's points, where the correction is interpolated. The numerical error is about ±0.07 eV, mostly from the basis."], "uncertainty_of_the_calculation": {"band gap": "0.07 eV"}}}, "run_times": {"this_calculation": ["G₀W₀@PBE quasiparticle energies with their ground state, 6 runs (3 atoms): from 8 s (9 k-points, 182 bands, 100 eV screening cutoff) to 5.9 min (240 k-points, 182 bands, 100 eV screening cutoff) on 4 vCPUs (AMD EPYC), summing to 16 min.", "r²SCAN+rVV10 single point with band energies (3 atoms, 375 k-points, bands at 48 k-points): 5 s on 4 vCPUs (Intel Xeon 6975P-C).", "r²SCAN single point, 2 runs (3 atoms): 6 s (144 k-points) and 7 s (600 k-points) on 4 vCPUs (AMD EPYC).", "r²SCAN single point with band energies, 3 runs (3 atoms, 375 k-points): from 5 s (bands at 26 k-points) to 8 s (bands at 207 k-points) on 4 vCPUs (AMD EPYC), summing to 18 s.", "r²SCAN+SOC single point with band energies (3 atoms, 243 k-points, with a search for the band edges over many further k-points): 19 s on 4 vCPUs (AMD EPYC).", "Together these used 68 vCPU-minutes."]}}